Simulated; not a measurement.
{"formula": "La2YAg2", "space_group": "P4/mbm", "property": "Bader charges", "method": {"name": "r²SCAN, with Bader's analysis of the density", "program": "our DFT code", "known_error": "In our tests on over 100 crystals, our DFT code's and VASP's mean charges of an element differed by 0.01 e in the median, and by about 0.3 e at most, in perchlorates, where our DFT code's match a calculation with all the electrons."}, "notes": ["A Bader charge is not an oxidation state: in a salt it's usually smaller, and in an alloy it also counts how the atoms share the space.", "Our own script averages the atoms' charges, and gives any maximum of the density on a bond between two like atoms of a non-metal or metalloid to those atoms.", "Electrons between the atoms, as in an electride, count as an atom's unless the density has a maximum there."], "values": {"mean_charges_e": {"La": 1.14, "Y": 0.78, "Ag": -1.53}, "mean_basin_volumes_Å3": {"La": 26.8, "Y": 27.6, "Ag": 32.4}}, "structure": {"cell": {"a": 8.566, "c": 3.979}, "sites": [["La", "4g", 0.1722, 0.6722, 0], ["Y", "2b", 0, 0, 0.5], ["Ag", "4h", 0.3761, 0.8761, 0.5]], "relaxed_in": "r²SCAN", "starting_structure": "a calculated one from the Alexandria database"}, "ground_state": {"method": "r²SCAN", "program": "our DFT code", "energy_above_hull_meV_per_atom": 42, "magnetic_order": "none"}, "run_times": {"this_property": ["Our DFT code, r²SCAN single point with Bader charges (10 atoms, 288 k-points): 26 s on 4 vCPUs (AMD EPYC)."]}}